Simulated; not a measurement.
{"material": "amorphous LuTaO₄ on GaN", "family": "amorphous insulators on GaN and silicon carbide", "design": {"channel": "GaN", "host": "Lu", "guest": "Ta", "share": 0.5, "nitrogen": 0}, "what": "one periodic stack of amorphous LuTaO₄ and GaN(0001), with two interfaces", "formula": "Ga120Lu17Ta17H18N120O77", "method": "Quenched from the melt with the learned potential PET-MAD, and partly relaxed in r²SCAN with the channel's inner planes held. The barriers use this stack's line-up, HSE06 edges for the channel, and dielectric-dependent PBE0 edges for the vibrating glass. The channel is two mirrored halves, whose backs are capped with hydrogen and face each other across a gap.", "check_against_measurements": {"summary": "Barriers for holes were compared with 18 photoemission values from three groups, mostly of simple oxides on GaN. A change of insulator within one group's values was 0.63 eV off, against 1.03 eV for predicting no change, but among the metal oxides alone it was hardly better than predicting no change. Barriers for electrons failed the same check (1.6 eV off, no better than no change), and oxynitrides, the interface's own dipole and the other properties are unchecked.", "properties": {"barrier for holes": {"bar": "missed, with an error in a change of 0.63 eV, where 0.5 was allowed and predicting no change gives 1.03", "least_change_taken_as_resolved": "0.65 eV"}}, "failed": {"barrier for electrons": "an error in a change of 1.63 eV, against a bar of 0.50 and 1.60 for predicting no change"}}, "known_limit": "Against 12 measured cases on GaN and SiC, ten of this method's conduction edges were within about 0.8 eV, as often high as low. MgO's was about 3 eV too low, and that of an oxide of Al and Ti 1.5 eV too high. So a change in the barrier for electrons between insulators was no better than predicting none.", "caveats": ["By our own rule, a cell is partly crystallised if its cations' strongest Bragg peak is over half a perfect crystal's. Glassy ones have 0.15 to 0.4 of it, and some lie between.", "The hybrid's gaps of these glasses can miss those of real films by about 2 eV either way. Silica's is 9.9 eV against a measured 8.9 (Afanas'ev and Stesmans, 2000), and MgO's barriers on GaN are 2.3 eV for holes and 0.1 for electrons, against a measured 1.2 and 2.8 (Supardan and colleagues, 2019)."], "against_photoemission": "This very pair wasn't compared. In the check's Ta₂O₅ on GaN, the insulator's conduction edge over the channel's valence edge is 0.78 eV above one group's measured value, and the barrier for holes is 0.44 eV above one group's measured value. This design may miss by another amount.", "quench_ps": 13.8, "partly_crystallised": false, "strongest_bragg_peak_of_the_cations": 0.303, "barriers_ev": {"electrons": 1.667, "holes": 1.148}, "r2scan_gap_at_one_k_point_ev": 2.31, "largest_force_left_ev_angstrom": 0.147, "structure_from_learned_potential": {"lattice_angstrom": [[9.567, 5.524, 0.0], [-9.567, 5.524, 0.0], [0.0, 0.0, 44.204]], "sites_fractional": [["Ga", 0.9959, 0.4981, 0.6362], ["Ga", 0.1573, 0.8289, 0.6306], ["Ga", 0.9932, 0.9976, 0.6355], ["Ga", 0.157, 0.3295, 0.6335], ["Ga", 0.3273, 0.6657, 0.6323], ["Ga", 0.3257, 0.1687, 0.6365], ["Ga", 0.4946, 0.4985, 0.6341], ["Ga", 0.6634, 0.8303, 0.6342], ["Ga", 0.4908, 0.9973, 0.6327], ["Ga", 0.6572, 0.3315, 0.6353], ["Ga", 0.8283, 0.6645, 0.6371], ["Ga", 0.8233, 0.1619, 0.6359], ["N", 0.1599, 0.6626, 0.6187], ["N", 0.3255, 0.0012, 0.6201], ["N", 0.1595, 0.1635, 0.6203], ["N", 0.3267, 0.4982, 0.6201], ["N", 0.4965, 0.8326, 0.6202], ["N", 0.4925, 0.3303, 0.62], ["N", 0.6632, 0.664, 0.6205], ["N", 0.8288, 0.9992, 0.6203], ["N", 0.6583, 0.1647, 0.6207], ["N", 0.8276, 0.4972, 0.6215], ["N", 0.9911, 0.8313, 0.62], ["N", 0.9888, 0.3288, 0.6204], ["Ga", 0.1652, 0.6651, 0.5751], ["Ga", 0.3326, 0.0013, 0.5757], ["Ga", 0.166, 0.1659, 0.5762], ["Ga", 0.3327, 0.4994, 0.5758], ["Ga", 0.5002, 0.8334, 0.5756], ["Ga", 0.4991, 0.3325, 0.5761], ["Ga", 0.667, 0.6662, 0.5763], ["Ga", 0.8334, 0.0006, 0.5762], ["Ga", 0.6665, 0.1672, 0.5762], ["Ga", 0.8329, 0.4999, 0.5769], ["Ga", 0.9976, 0.833, 0.5759], ["Ga", 0.998, 0.3328, 0.5763], ["N", 0.0, 0.5, 0.5615], ["N", 0.1667, 0.8333, 0.5615], ["N", 0.0, 0.0, 0.5615], ["N", 0.1667, 0.3333, 0.5615], ["N", 0.3333, 0.6667, 0.5615], ["N", 0.3333, 0.1667, 0.5615], ["N", 0.5, 0.5, 0.5615], ["N", 0.6667, 0.8333, 0.5615], ["N", 0.5, 0.0, 0.5615], ["N", 0.6667, 0.3333, 0.5615], ["N", 0.8333, 0.6667, 0.5615], ["N", 0.8333, 0.1667, 0.5615], ["Ga", 0.0, 0.5, 0.5172], ["Ga", 0.1667, 0.8333, 0.5172], ["Ga", 0.0, 0.0, 0.5172], ["Ga", 0.1667, 0.3333, 0.5172], ["Ga", 0.3333, 0.6667, 0.5172], ["Ga", 0.3333, 0.1667, 0.5172], ["Ga", 0.5, 0.5, 0.5172], ["Ga", 0.6667, 0.8333, 0.5172], ["Ga", 0.5, 0.0, 0.5172], ["Ga", 0.6667, 0.3333, 0.5172], ["Ga", 0.8333, 0.6667, 0.5172], ["Ga", 0.8333, 0.1667, 0.5172], ["N", 0.1667, 0.6667, 0.5027], ["N", 0.3333, 1.0, 0.5027], ["N", 0.1667, 0.1667, 0.5027], ["N", 0.3333, 0.5, 0.5027], ["N", 0.5, 0.8333, 0.5027], ["N", 0.5, 0.3333, 0.5027], ["N", 0.6667, 0.6667, 0.5027], ["N", 0.8333, 1.0, 0.5027], ["N", 0.6667, 0.1667, 0.5027], ["N", 0.8333, 0.5, 0.5027], ["N", 0.0, 0.8333, 0.5027], ["N", 1.0, 0.3333, 0.5027], ["Ga", 0.1667, 0.6667, 0.4585], ["Ga", 0.3333, 1.0, 0.4585], ["Ga", 0.1667, 0.1667, 0.4585], ["Ga", 0.3333, 0.5, 0.4585], ["Ga", 0.5, 0.8333, 0.4585], ["Ga", 0.5, 0.3333, 0.4585], ["Ga", 0.6667, 0.6667, 0.4585], ["Ga", 0.8333, 1.0, 0.4585], ["Ga", 0.6667, 0.1667, 0.4585], ["Ga", 0.8333, 0.5, 0.4585], ["Ga", 0.0, 0.8333, 0.4585], ["Ga", 1.0, 0.3333, 0.4585], ["N", 0.0, 0.5, 0.444], ["N", 0.1667, 0.8333, 0.444], ["N", 0.0, 0.0, 0.444], ["N", 0.1667, 0.3333, 0.444], ["N", 0.3333, 0.6667, 0.444], ["N", 0.3333, 0.1667, 0.444], ["N", 0.5, 0.5, 0.444], ["N", 0.6667, 0.8333, 0.444], ["N", 0.5, 0.0, 0.444], ["N", 0.6667, 0.3333, 0.444], ["N", 0.8333, 0.6667, 0.444], ["N", 0.8333, 0.1667, 0.444], ["Ga", 0.0, 0.5, 0.3997], ["Ga", 0.1667, 0.8333, 0.3997], ["Ga", 0.0, 0.0, 0.3997], ["Ga", 0.1667, 0.3333, 0.3997], ["Ga", 0.3333, 0.6667, 0.3997], ["Ga", 0.3333, 0.1667, 0.3997], ["Ga", 0.5, 0.5, 0.3997], ["Ga", 0.6667, 0.8333, 0.3997], ["Ga", 0.5, 0.0, 0.3997], ["Ga", 0.6667, 0.3333, 0.3997], ["Ga", 0.8333, 0.6667, 0.3997], ["Ga", 0.8333, 0.1667, 0.3997], ["N", 0.1667, 0.6667, 0.3852], ["N", 0.3333, 1.0, 0.3852], ["N", 0.1667, 0.1667, 0.3852], ["N", 0.3333, 0.5, 0.3852], ["N", 0.5, 0.8333, 0.3852], ["N", 0.5, 0.3333, 0.3852], ["N", 0.6667, 0.6667, 0.3852], ["N", 0.8333, 1.0, 0.3852], ["N", 0.6667, 0.1667, 0.3852], ["N", 0.8333, 0.5, 0.3852], ["N", 0.0, 0.8333, 0.3852], ["N", 1.0, 0.3333, 0.3852], ["H", 0.3333, 1.0, 0.3622], ["H", 0.1667, 0.1667, 0.3622], ["H", 0.3333, 0.5, 0.3622], ["H", 0.5, 0.8333, 0.3622], ["H", 0.6667, 0.6667, 0.3622], ["H", 0.6667, 0.1667, 0.3622], ["H", 0.8333, 0.5, 0.3622], ["H", 0.0, 0.8333, 0.3622], ["H", 1.0, 0.3333, 0.3622], ["Ga", 0.007, 0.508, 0.9993], ["Ga", 0.1702, 0.8359, 0.998], ["Ga", 0.9994, 0.0032, 0.001], ["Ga", 0.1661, 0.3341, 0.0015], ["Ga", 0.3362, 0.6666, 0.0014], ["Ga", 0.3348, 0.1715, 0.9994], ["Ga", 0.5034, 0.5031, 0.0038], ["Ga", 0.6645, 0.8332, 0.0021], ["Ga", 0.5037, 0.0026, 0.9993], ["Ga", 0.6634, 0.3358, 0.0014], ["Ga", 0.8372, 0.6732, 0.0005], ["Ga", 0.8345, 0.1751, 0.0012], ["N", 0.1721, 0.6723, 0.0145], ["N", 0.3366, 0.004, 0.0127], ["N", 0.1673, 0.1669, 0.0148], ["N", 0.3331, 0.4987, 0.0156], ["N", 0.4999, 0.8361, 0.0151], ["N", 0.4983, 0.334, 0.0161], ["N", 0.6706, 0.6703, 0.0162], ["N", 0.8315, 0.0041, 0.0146], ["N", 0.6658, 0.1698, 0.0148], ["N", 0.8352, 0.5038, 0.0135], ["N", 0.0061, 0.839, 0.0144], ["N", 0.0022, 0.3403, 0.0153], ["Ga", 0.1672, 0.6676, 0.0585], ["Ga", 0.3336, 0.0003, 0.0577], ["Ga", 0.1672, 0.1666, 0.0588], ["Ga", 0.3328, 0.4996, 0.0595], ["Ga", 0.4999, 0.834, 0.0591], ["Ga", 0.4995, 0.3326, 0.0596], ["Ga", 0.6679, 0.6674, 0.0597], ["Ga", 0.8333, 0.0007, 0.0589], ["Ga", 0.6663, 0.1666, 0.0589], ["Ga", 0.834, 0.5007, 0.0583], ["Ga", 0.0016, 0.8342, 0.0585], ["Ga", 0.0004, 0.3347, 0.059], ["N", 0.0, 0.5, 0.0732], ["N", 0.1667, 0.8333, 0.0732], ["N", 0.0, 0.0, 0.0732], ["N", 0.1667, 0.3333, 0.0732], ["N", 0.3333, 0.6667, 0.0732], ["N", 0.3333, 0.1667, 0.0732], ["N", 0.5, 0.5, 0.0732], ["N", 0.6667, 0.8333, 0.0732], ["N", 0.5, 0.0, 0.0732], ["N", 0.6667, 0.3333, 0.0732], ["N", 0.8333, 0.6667, 0.0732], ["N", 0.8333, 0.1667, 0.0732], ["Ga", 0.0, 0.5, 0.1175], ["Ga", 0.1667, 0.8333, 0.1175], ["Ga", 0.0, 0.0, 0.1175], ["Ga", 0.1667, 0.3333, 0.1175], ["Ga", 0.3333, 0.6667, 0.1175], ["Ga", 0.3333, 0.1667, 0.1175], ["Ga", 0.5, 0.5, 0.1175], ["Ga", 0.6667, 0.8333, 0.1175], ["Ga", 0.5, 0.0, 0.1175], ["Ga", 0.6667, 0.3333, 0.1175], ["Ga", 0.8333, 0.6667, 0.1175], ["Ga", 0.8333, 0.1667, 0.1175], ["N", 0.1667, 0.6667, 0.132], ["N", 0.3333, 1.0, 0.132], ["N", 0.1667, 0.1667, 0.132], ["N", 0.3333, 0.5, 0.132], ["N", 0.5, 0.8333, 0.132], ["N", 0.5, 0.3333, 0.132], ["N", 0.6667, 0.6667, 0.132], ["N", 0.8333, 1.0, 0.132], ["N", 0.6667, 0.1667, 0.132], ["N", 0.8333, 0.5, 0.132], ["N", 0.0, 0.8333, 0.132], ["N", 1.0, 0.3333, 0.132], ["Ga", 0.1667, 0.6667, 0.1763], ["Ga", 0.3333, 1.0, 0.1763], ["Ga", 0.1667, 0.1667, 0.1763], ["Ga", 0.3333, 0.5, 0.1763], ["Ga", 0.5, 0.8333, 0.1763], ["Ga", 0.5, 0.3333, 0.1763], ["Ga", 0.6667, 0.6667, 0.1763], ["Ga", 0.8333, 1.0, 0.1763], ["Ga", 0.6667, 0.1667, 0.1763], ["Ga", 0.8333, 0.5, 0.1763], ["Ga", 0.0, 0.8333, 0.1763], ["Ga", 1.0, 0.3333, 0.1763], ["N", 0.0, 0.5, 0.1907], ["N", 0.1667, 0.8333, 0.1907], ["N", 0.0, 0.0, 0.1907], ["N", 0.1667, 0.3333, 0.1907], ["N", 0.3333, 0.6667, 0.1907], ["N", 0.3333, 0.1667, 0.1907], ["N", 0.5, 0.5, 0.1907], ["N", 0.6667, 0.8333, 0.1907], ["N", 0.5, 0.0, 0.1907], ["N", 0.6667, 0.3333, 0.1907], ["N", 0.8333, 0.6667, 0.1907], ["N", 0.8333, 0.1667, 0.1907], ["Ga", 0.0, 0.5, 0.235], ["Ga", 0.1667, 0.8333, 0.235], ["Ga", 0.0, 0.0, 0.235], ["Ga", 0.1667, 0.3333, 0.235], ["Ga", 0.3333, 0.6667, 0.235], ["Ga", 0.3333, 0.1667, 0.235], ["Ga", 0.5, 0.5, 0.235], ["Ga", 0.6667, 0.8333, 0.235], ["Ga", 0.5, 0.0, 0.235], ["Ga", 0.6667, 0.3333, 0.235], ["Ga", 0.8333, 0.6667, 0.235], ["Ga", 0.8333, 0.1667, 0.235], ["N", 0.1667, 0.6667, 0.2495], ["N", 0.3333, 1.0, 0.2495], ["N", 0.1667, 0.1667, 0.2495], ["N", 0.3333, 0.5, 0.2495], ["N", 0.5, 0.8333, 0.2495], ["N", 0.5, 0.3333, 0.2495], ["N", 0.6667, 0.6667, 0.2495], ["N", 0.8333, 1.0, 0.2495], ["N", 0.6667, 0.1667, 0.2495], ["N", 0.8333, 0.5, 0.2495], ["N", 0.0, 0.8333, 0.2495], ["N", 1.0, 0.3333, 0.2495], ["H", 0.3333, 1.0, 0.2726], ["H", 0.1667, 0.1667, 0.2726], ["H", 0.3333, 0.5, 0.2726], ["H", 0.5, 0.8333, 0.2726], ["H", 0.6667, 0.6667, 0.2726], ["H", 0.6667, 0.1667, 0.2726], ["H", 0.8333, 0.5, 0.2726], ["H", 0.0, 0.8333, 0.2726], ["H", 1.0, 0.3333, 0.2726], ["O", 0.3107, 0.6781, 0.6747], ["Ta", 0.9395, 0.0268, 0.7721], ["O", 0.6748, 0.8325, 0.6756], ["Ta", 0.4556, 0.3528, 0.7052], ["O", 0.6288, 0.4694, 0.7258], ["Lu", 0.1815, 0.4933, 0.7017], ["O", 0.7925, 0.4791, 0.8504], ["O", 0.2508, 0.1204, 0.802], ["O", 0.6418, 0.3387, 0.9598], ["O", 0.6663, 0.4314, 0.9075], ["O", 0.2125, 0.8853, 0.725], ["O", 0.0332, 0.4442, 0.7361], ["Ta", 0.3317, 0.2328, 0.8355], ["O", 0.7097, 0.6809, 0.8467], ["O", 0.1476, 0.81, 0.6728], ["O", 0.0916, 0.1492, 0.9054], ["Ta", 0.5011, 0.3524, 0.9334], ["Ta", 0.2985, 0.827, 0.6957], ["O", 0.6895, 0.1955, 0.9082], ["O", 0.8246, 0.8752, 0.7313], ["O", 0.0218, 0.5395, 0.9582], ["O", 0.7951, 0.0113, 0.919], ["O", 0.6509, 0.8037, 0.9604], ["O", 0.9245, 0.653, 0.7375], ["O", 0.6013, 0.9622, 0.7232], ["O", 0.0074, 0.4997, 0.6779], ["O", 0.6743, 0.6792, 0.9146], ["O", 0.2897, 0.7084, 0.7317], ["Lu", 0.6013, 0.266, 0.8699], ["O", 0.2924, 0.7787, 0.8457], ["O", 0.3156, 0.1907, 0.6784], ["O", 0.209, 0.0674, 0.8632], ["O", 0.1788, 0.8442, 0.7877], ["O", 0.3635, 0.6457, 0.9611], ["Lu", 0.7032, 0.6587, 0.7491], ["O", 0.6379, 0.3234, 0.6777], ["O", 0.183, 0.8384, 0.9562], ["O", 0.2441, 0.631, 0.9046], ["O", 0.4849, 0.4839, 0.675], ["O", 0.1831, 0.2771, 0.8487], ["Lu", 0.2781, 0.0348, 0.7608], ["Ta", 0.8228, 0.8425, 0.9358], ["O", 0.5029, 0.394, 0.8514], ["O", 0.3703, 0.4052, 0.8074], ["O", 0.8582, 0.7251, 0.9601], ["O", 0.1338, 0.323, 0.6746], ["Ta", 0.4411, 0.7966, 0.8669], ["O", 0.3921, 0.4548, 0.9144], ["Ta", 0.9891, 0.1928, 0.9346], ["Ta", 0.5239, 0.5681, 0.826], ["Ta", 0.4862, 0.635, 0.9339], ["O", 0.8457, 0.2106, 0.9599], ["O", 0.5326, 0.9996, 0.9577], ["Ta", 0.8777, 0.3958, 0.826], ["O", 0.5298, 0.6852, 0.7437], ["O", 0.3084, 0.3609, 0.7241], ["O", 0.9318, 0.8673, 0.9007], ["Lu", 0.806, 0.6343, 0.8851], ["O", 0.1339, 0.3021, 0.9607], ["O", 0.1767, 0.846, 0.8986], ["O", 0.5244, 0.5094, 0.9621], ["O", 0.444, 0.132, 0.837], ["Lu", 0.0877, 0.6429, 0.7661], ["O", 0.2626, 0.6043, 0.7854], ["O", 0.7513, 0.2242, 0.8456], ["O", 0.9526, 0.5878, 0.9069], ["O", 0.0466, 0.4255, 0.8454], ["O", 0.7606, 0.2735, 0.7904], ["Lu", 0.2181, 0.0428, 0.9158], ["O", 0.5958, 0.9101, 0.845], ["Lu", 0.5914, 0.1476, 0.7067], ["O", 0.9838, 0.8139, 0.8436], ["O", 0.9897, 0.9936, 0.678], ["Lu", 0.1239, 0.173, 0.7052], ["Lu", 0.6383, 0.0613, 0.809], ["O", 0.4218, 0.2091, 0.9035], ["Ta", 0.1326, 0.6955, 0.9238], ["O", 0.52, 0.7059, 0.8022], ["Lu", 0.1681, 0.3963, 0.8064], ["Ta", 0.6116, 0.0099, 0.9204], ["Ta", 0.754, 0.9736, 0.7042], ["Lu", 0.0031, 0.0256, 0.8607], ["O", 0.7723, 0.1209, 0.6768], ["O", 0.9721, 0.0105, 0.959], ["O", 0.9231, 0.1417, 0.7274], ["Ta", 0.4273, 0.7424, 0.7667], ["O", 0.9549, 0.033, 0.8144], ["O", 0.998, 0.3362, 0.9099], ["O", 0.4698, 0.9662, 0.8911], ["O", 0.4418, 0.183, 0.73], ["O", 0.4476, 0.9791, 0.6757], ["O", 0.0009, 0.4242, 0.7896], ["Lu", 0.8362, 0.3872, 0.9316], ["Ta", 0.8466, 0.6929, 0.8146], ["O", 0.3467, 0.1973, 0.9574], ["O", 0.8487, 0.6646, 0.6785], ["Lu", 0.997, 0.8328, 0.7068], ["O", 0.8723, 0.8148, 0.7832], ["O", 0.0544, 0.2342, 0.7747], ["Ta", 0.8962, 0.2769, 0.7578], ["O", 0.769, 0.2877, 0.7309], ["O", 0.0913, 0.0316, 0.7453], ["O", 0.4089, 0.6013, 0.8578], ["O", 0.7839, 0.0616, 0.7756], ["Lu", 0.8326, 0.486, 0.7038], ["O", 0.9312, 0.5897, 0.8036], ["Lu", 0.1905, 0.4299, 0.8826], ["O", 0.6606, 0.5648, 0.7957], ["O", 0.526, 0.7959, 0.909], ["O", 0.4712, 0.9227, 0.7799], ["Lu", 0.2168, 0.9092, 0.833]]}, "structure_after_r2scan": {"lattice_angstrom": [[9.567, 5.524, 0.0], [-9.567, 5.524, 0.0], [0.0, 0.0, 44.204]], "sites_fractional": [["Ga", 0.9984, 0.4978, 0.6357], ["Ga", 0.1601, 0.8288, 0.6308], ["Ga", 0.9955, 0.9974, 0.6358], ["Ga", 0.1604, 0.3291, 0.6337], ["Ga", 0.3298, 0.6658, 0.6316], ["Ga", 0.3287, 0.1674, 0.6364], ["Ga", 0.4975, 0.4967, 0.6344], ["Ga", 0.6665, 0.8295, 0.6338], ["Ga", 0.4941, 0.997, 0.6324], ["Ga", 0.6604, 0.3309, 0.6351], ["Ga", 0.8311, 0.6639, 0.6373], ["Ga", 0.827, 0.1612, 0.6355], ["N", 0.1619, 0.6627, 0.6184], ["N", 0.3284, 0.0002, 0.62], ["N", 0.1621, 0.163, 0.6204], ["N", 0.33, 0.498, 0.6202], ["N", 0.4996, 0.8324, 0.6199], ["N", 0.4952, 0.329, 0.6198], ["N", 0.6653, 0.6624, 0.6204], ["N", 0.8318, 0.9986, 0.6199], ["N", 0.6617, 0.1642, 0.6205], ["N", 0.8301, 0.4969, 0.6213], ["N", 0.9939, 0.8314, 0.6202], ["N", 0.9925, 0.3287, 0.6204], ["Ga", 0.1652, 0.6653, 0.5751], ["Ga", 0.3328, 0.0013, 0.5758], ["Ga", 0.1661, 0.1658, 0.5764], ["Ga", 0.3331, 0.4992, 0.576], ["Ga", 0.5006, 0.8335, 0.5756], ["Ga", 0.4994, 0.3324, 0.5762], ["Ga", 0.6672, 0.6659, 0.5764], ["Ga", 0.8339, 0.0005, 0.5762], ["Ga", 0.6668, 0.1673, 0.5762], ["Ga", 0.8331, 0.5, 0.577], ["Ga", 0.9978, 0.8331, 0.5761], ["Ga", 0.9985, 0.3328, 0.5764], ["N", 0.0, 0.5, 0.5615], ["N", 0.1667, 0.8333, 0.5615], ["N", 0.0, 0.0, 0.5615], ["N", 0.1667, 0.3333, 0.5615], ["N", 0.3333, 0.6667, 0.5615], ["N", 0.3333, 0.1667, 0.5615], ["N", 0.5, 0.5, 0.5615], ["N", 0.6667, 0.8333, 0.5615], ["N", 0.5, 0.0, 0.5615], ["N", 0.6667, 0.3333, 0.5615], ["N", 0.8333, 0.6667, 0.5615], ["N", 0.8333, 0.1667, 0.5615], ["Ga", 0.0, 0.5, 0.5172], ["Ga", 0.1667, 0.8333, 0.5172], ["Ga", 0.0, 0.0, 0.5172], ["Ga", 0.1667, 0.3333, 0.5172], ["Ga", 0.3333, 0.6667, 0.5172], ["Ga", 0.3333, 0.1667, 0.5172], ["Ga", 0.5, 0.5, 0.5172], ["Ga", 0.6667, 0.8333, 0.5172], ["Ga", 0.5, 0.0, 0.5172], ["Ga", 0.6667, 0.3333, 0.5172], ["Ga", 0.8333, 0.6667, 0.5172], ["Ga", 0.8333, 0.1667, 0.5172], ["N", 0.1667, 0.6667, 0.5027], ["N", 0.3333, 1.0, 0.5027], ["N", 0.1667, 0.1667, 0.5027], ["N", 0.3333, 0.5, 0.5027], ["N", 0.5, 0.8333, 0.5027], ["N", 0.5, 0.3333, 0.5027], ["N", 0.6667, 0.6667, 0.5027], ["N", 0.8333, 1.0, 0.5027], ["N", 0.6667, 0.1667, 0.5027], ["N", 0.8333, 0.5, 0.5027], ["N", 0.0, 0.8333, 0.5027], ["N", 1.0, 0.3333, 0.5027], ["Ga", 0.1667, 0.6667, 0.4585], ["Ga", 0.3333, 1.0, 0.4585], ["Ga", 0.1667, 0.1667, 0.4585], ["Ga", 0.3333, 0.5, 0.4585], ["Ga", 0.5, 0.8333, 0.4585], ["Ga", 0.5, 0.3333, 0.4585], ["Ga", 0.6667, 0.6667, 0.4585], ["Ga", 0.8333, 1.0, 0.4585], ["Ga", 0.6667, 0.1667, 0.4585], ["Ga", 0.8333, 0.5, 0.4585], ["Ga", 0.0, 0.8333, 0.4585], ["Ga", 1.0, 0.3333, 0.4585], ["N", 0.0, 0.5, 0.444], ["N", 0.1667, 0.8333, 0.444], ["N", 0.0, 0.0, 0.444], ["N", 0.1667, 0.3333, 0.444], ["N", 0.3333, 0.6667, 0.444], ["N", 0.3333, 0.1667, 0.444], ["N", 0.5, 0.5, 0.444], ["N", 0.6667, 0.8333, 0.444], ["N", 0.5, 0.0, 0.444], ["N", 0.6667, 0.3333, 0.444], ["N", 0.8333, 0.6667, 0.444], ["N", 0.8333, 0.1667, 0.444], ["Ga", 0.0, 0.5, 0.3997], ["Ga", 0.1667, 0.8333, 0.3997], ["Ga", 0.0, 0.0, 0.3997], ["Ga", 0.1667, 0.3333, 0.3997], ["Ga", 0.3333, 0.6667, 0.3997], ["Ga", 0.3333, 0.1667, 0.3997], ["Ga", 0.5, 0.5, 0.3997], ["Ga", 0.6667, 0.8333, 0.3997], ["Ga", 0.5, 0.0, 0.3997], ["Ga", 0.6667, 0.3333, 0.3997], ["Ga", 0.8333, 0.6667, 0.3997], ["Ga", 0.8333, 0.1667, 0.3997], ["N", 0.1667, 0.6667, 0.3852], ["N", 0.3333, 1.0, 0.3852], ["N", 0.1667, 0.1667, 0.3852], ["N", 0.3333, 0.5, 0.3852], ["N", 0.5, 0.8333, 0.3852], ["N", 0.5, 0.3333, 0.3852], ["N", 0.6667, 0.6667, 0.3852], ["N", 0.8333, 1.0, 0.3852], ["N", 0.6667, 0.1667, 0.3852], ["N", 0.8333, 0.5, 0.3852], ["N", 0.0, 0.8333, 0.3852], ["N", 1.0, 0.3333, 0.3852], ["H", 0.3333, 1.0, 0.3622], ["H", 0.1667, 0.1667, 0.3622], ["H", 0.3333, 0.5, 0.3622], ["H", 0.5, 0.8333, 0.3622], ["H", 0.6667, 0.6667, 0.3622], ["H", 0.6667, 0.1667, 0.3622], ["H", 0.8333, 0.5, 0.3622], ["H", 0.0, 0.8333, 0.3622], ["H", 1.0, 0.3333, 0.3622], ["Ga", 0.0103, 0.5082, 0.9991], ["Ga", 0.1733, 0.8358, 0.9976], ["Ga", 0.0022, 0.0025, 0.0011], ["Ga", 0.1687, 0.3337, 0.0013], ["Ga", 0.3391, 0.6665, 0.0009], ["Ga", 0.3378, 0.1713, 0.9989], ["Ga", 0.5062, 0.5029, 0.0032], ["Ga", 0.667, 0.833, 0.0015], ["Ga", 0.5063, 0.0023, 0.9986], ["Ga", 0.6666, 0.3355, 0.0011], ["Ga", 0.8395, 0.6725, 0.0006], ["Ga", 0.8368, 0.1738, 0.0007], ["N", 0.1753, 0.6725, 0.0143], ["N", 0.3394, 0.004, 0.0125], ["N", 0.1703, 0.1668, 0.0146], ["N", 0.336, 0.4986, 0.0154], ["N", 0.5026, 0.836, 0.0148], ["N", 0.5013, 0.334, 0.0158], ["N", 0.6728, 0.6702, 0.016], ["N", 0.834, 0.0034, 0.0144], ["N", 0.6685, 0.1694, 0.0145], ["N", 0.8382, 0.5035, 0.0135], ["N", 0.0089, 0.8385, 0.0144], ["N", 0.0044, 0.3396, 0.015], ["Ga", 0.1676, 0.6678, 0.0584], ["Ga", 0.334, 0.0003, 0.0575], ["Ga", 0.1676, 0.1666, 0.0587], ["Ga", 0.3331, 0.4996, 0.0592], ["Ga", 0.5001, 0.834, 0.0588], ["Ga", 0.4996, 0.3326, 0.0593], ["Ga", 0.668, 0.6674, 0.0595], ["Ga", 0.8333, 0.0007, 0.0587], ["Ga", 0.6665, 0.1665, 0.0586], ["Ga", 0.8342, 0.5006, 0.0582], ["Ga", 0.0019, 0.8342, 0.0585], ["Ga", 0.0005, 0.3347, 0.0588], ["N", 0.0, 0.5, 0.0732], ["N", 0.1667, 0.8333, 0.0732], ["N", 0.0, 0.0, 0.0732], ["N", 0.1667, 0.3333, 0.0732], ["N", 0.3333, 0.6667, 0.0732], ["N", 0.3333, 0.1667, 0.0732], ["N", 0.5, 0.5, 0.0732], ["N", 0.6667, 0.8333, 0.0732], ["N", 0.5, 0.0, 0.0732], ["N", 0.6667, 0.3333, 0.0732], ["N", 0.8333, 0.6667, 0.0732], ["N", 0.8333, 0.1667, 0.0732], ["Ga", 0.0, 0.5, 0.1175], ["Ga", 0.1667, 0.8333, 0.1175], ["Ga", 0.0, 0.0, 0.1175], ["Ga", 0.1667, 0.3333, 0.1175], ["Ga", 0.3333, 0.6667, 0.1175], ["Ga", 0.3333, 0.1667, 0.1175], ["Ga", 0.5, 0.5, 0.1175], ["Ga", 0.6667, 0.8333, 0.1175], ["Ga", 0.5, 0.0, 0.1175], ["Ga", 0.6667, 0.3333, 0.1175], ["Ga", 0.8333, 0.6667, 0.1175], ["Ga", 0.8333, 0.1667, 0.1175], ["N", 0.1667, 0.6667, 0.132], ["N", 0.3333, 1.0, 0.132], ["N", 0.1667, 0.1667, 0.132], ["N", 0.3333, 0.5, 0.132], ["N", 0.5, 0.8333, 0.132], ["N", 0.5, 0.3333, 0.132], ["N", 0.6667, 0.6667, 0.132], ["N", 0.8333, 1.0, 0.132], ["N", 0.6667, 0.1667, 0.132], ["N", 0.8333, 0.5, 0.132], ["N", 0.0, 0.8333, 0.132], ["N", 1.0, 0.3333, 0.132], ["Ga", 0.1667, 0.6667, 0.1763], ["Ga", 0.3333, 1.0, 0.1763], ["Ga", 0.1667, 0.1667, 0.1763], ["Ga", 0.3333, 0.5, 0.1763], ["Ga", 0.5, 0.8333, 0.1763], ["Ga", 0.5, 0.3333, 0.1763], ["Ga", 0.6667, 0.6667, 0.1763], ["Ga", 0.8333, 1.0, 0.1763], ["Ga", 0.6667, 0.1667, 0.1763], ["Ga", 0.8333, 0.5, 0.1763], ["Ga", 0.0, 0.8333, 0.1763], ["Ga", 1.0, 0.3333, 0.1763], ["N", 0.0, 0.5, 0.1907], ["N", 0.1667, 0.8333, 0.1907], ["N", 0.0, 0.0, 0.1907], ["N", 0.1667, 0.3333, 0.1907], ["N", 0.3333, 0.6667, 0.1907], ["N", 0.3333, 0.1667, 0.1907], ["N", 0.5, 0.5, 0.1907], ["N", 0.6667, 0.8333, 0.1907], ["N", 0.5, 0.0, 0.1907], ["N", 0.6667, 0.3333, 0.1907], ["N", 0.8333, 0.6667, 0.1907], ["N", 0.8333, 0.1667, 0.1907], ["Ga", 0.0, 0.5, 0.235], ["Ga", 0.1667, 0.8333, 0.235], ["Ga", 0.0, 0.0, 0.235], ["Ga", 0.1667, 0.3333, 0.235], ["Ga", 0.3333, 0.6667, 0.235], ["Ga", 0.3333, 0.1667, 0.235], ["Ga", 0.5, 0.5, 0.235], ["Ga", 0.6667, 0.8333, 0.235], ["Ga", 0.5, 0.0, 0.235], ["Ga", 0.6667, 0.3333, 0.235], ["Ga", 0.8333, 0.6667, 0.235], ["Ga", 0.8333, 0.1667, 0.235], ["N", 0.1667, 0.6667, 0.2495], ["N", 0.3333, 1.0, 0.2495], ["N", 0.1667, 0.1667, 0.2495], ["N", 0.3333, 0.5, 0.2495], ["N", 0.5, 0.8333, 0.2495], ["N", 0.5, 0.3333, 0.2495], ["N", 0.6667, 0.6667, 0.2495], ["N", 0.8333, 1.0, 0.2495], ["N", 0.6667, 0.1667, 0.2495], ["N", 0.8333, 0.5, 0.2495], ["N", 0.0, 0.8333, 0.2495], ["N", 1.0, 0.3333, 0.2495], ["H", 0.3333, 1.0, 0.2726], ["H", 0.1667, 0.1667, 0.2726], ["H", 0.3333, 0.5, 0.2726], ["H", 0.5, 0.8333, 0.2726], ["H", 0.6667, 0.6667, 0.2726], ["H", 0.6667, 0.1667, 0.2726], ["H", 0.8333, 0.5, 0.2726], ["H", 0.0, 0.8333, 0.2726], ["H", 1.0, 0.3333, 0.2726], ["O", 0.3137, 0.6813, 0.6735], ["Ta", 0.9543, 0.0283, 0.773], ["O", 0.6853, 0.8313, 0.6747], ["Ta", 0.4675, 0.3449, 0.7053], ["O", 0.6396, 0.4678, 0.7257], ["Lu", 0.1848, 0.4974, 0.7009], ["O", 0.8053, 0.4801, 0.8499], ["O", 0.2664, 0.1252, 0.8008], ["O", 0.6505, 0.3379, 0.9594], ["O", 0.6761, 0.4294, 0.907], ["O", 0.2153, 0.8781, 0.7258], ["O", 0.0439, 0.4472, 0.7362], ["Ta", 0.3431, 0.2317, 0.8353], ["O", 0.722, 0.6802, 0.8465], ["O", 0.1571, 0.8155, 0.6727], ["O", 0.1012, 0.1465, 0.9057], ["Ta", 0.5099, 0.3513, 0.933], ["Ta", 0.3076, 0.8303, 0.6957], ["O", 0.7017, 0.1944, 0.9078], ["O", 0.8354, 0.8715, 0.7312], ["O", 0.0293, 0.5368, 0.9579], ["O", 0.8046, 0.0077, 0.9179], ["O", 0.6563, 0.8035, 0.9598], ["O", 0.9327, 0.6531, 0.7375], ["O", 0.6182, 0.9606, 0.722], ["O", 0.0125, 0.4995, 0.6771], ["O", 0.6808, 0.6771, 0.9143], ["O", 0.3029, 0.7095, 0.7306], ["Lu", 0.6119, 0.2614, 0.8694], ["O", 0.3057, 0.7747, 0.845], ["O", 0.3207, 0.1838, 0.6781], ["O", 0.2195, 0.0667, 0.8631], ["O", 0.1953, 0.8464, 0.7884], ["O", 0.3684, 0.6456, 0.9606], ["Lu", 0.712, 0.6554, 0.75], ["O", 0.6468, 0.3201, 0.6773], ["O", 0.1891, 0.8374, 0.9558], ["O", 0.2532, 0.6262, 0.9045], ["O", 0.4932, 0.4751, 0.6749], ["O", 0.1981, 0.2792, 0.8485], ["Lu", 0.292, 0.0335, 0.7607], ["Ta", 0.8291, 0.8383, 0.9359], ["O", 0.5171, 0.3904, 0.8502], ["O", 0.3841, 0.4052, 0.8068], ["O", 0.8615, 0.7191, 0.9601], ["O", 0.1461, 0.3258, 0.6748], ["Ta", 0.4561, 0.7967, 0.8662], ["O", 0.4028, 0.4537, 0.9137], ["Ta", 0.9964, 0.1889, 0.9347], ["Ta", 0.5363, 0.5662, 0.8258], ["Ta", 0.4918, 0.6339, 0.9336], ["O", 0.8483, 0.203, 0.9592], ["O", 0.5362, 0.9983, 0.9572], ["Ta", 0.8913, 0.3958, 0.826], ["O", 0.5394, 0.6817, 0.7418], ["O", 0.3225, 0.3507, 0.725], ["O", 0.9416, 0.862, 0.9013], ["Lu", 0.8152, 0.632, 0.885], ["O", 0.1408, 0.3011, 0.9605], ["O", 0.192, 0.8437, 0.898], ["O", 0.5306, 0.508, 0.9616], ["O", 0.4536, 0.1261, 0.8366], ["Lu", 0.1005, 0.6459, 0.766], ["O", 0.2747, 0.6007, 0.7838], ["O", 0.7628, 0.2224, 0.8449], ["O", 0.9647, 0.5864, 0.906], ["O", 0.0594, 0.4254, 0.8456], ["O", 0.7738, 0.2741, 0.7902], ["Lu", 0.2294, 0.0403, 0.9157], ["O", 0.6081, 0.9067, 0.8432], ["Lu", 0.6113, 0.1442, 0.7057], ["O", 0.9965, 0.814, 0.8439], ["O", 0.9916, 0.9954, 0.6783], ["Lu", 0.1358, 0.1748, 0.7057], ["Lu", 0.6473, 0.0604, 0.808], ["O", 0.4329, 0.2076, 0.9031], ["Ta", 0.143, 0.693, 0.9236], ["O", 0.5356, 0.7024, 0.8006], ["Lu", 0.1823, 0.3962, 0.8064], ["Ta", 0.6232, 0.0096, 0.9207], ["Ta", 0.7715, 0.9716, 0.7034], ["Lu", 0.0113, 0.0194, 0.8614], ["O", 0.784, 0.1211, 0.6763], ["O", 0.9765, 0.0076, 0.9591], ["O", 0.9352, 0.1432, 0.7271], ["Ta", 0.4404, 0.7392, 0.7657], ["O", 0.9729, 0.0372, 0.8151], ["O", 0.0047, 0.3306, 0.9095], ["O", 0.4874, 0.9685, 0.8899], ["O", 0.4569, 0.1743, 0.7284], ["O", 0.457, 0.9797, 0.6752], ["O", 0.0143, 0.4234, 0.7897], ["Lu", 0.8447, 0.3862, 0.9311], ["Ta", 0.8593, 0.6907, 0.8149], ["O", 0.3544, 0.196, 0.9569], ["O", 0.8576, 0.6641, 0.6782], ["Lu", 0.0043, 0.8323, 0.7075], ["O", 0.883, 0.8152, 0.784], ["O", 0.0689, 0.2353, 0.7742], ["Ta", 0.9091, 0.2776, 0.7579], ["O", 0.7824, 0.2885, 0.7309], ["O", 0.1022, 0.0299, 0.7454], ["O", 0.4225, 0.6015, 0.8572], ["O", 0.7974, 0.0606, 0.7759], ["Lu", 0.8396, 0.4858, 0.7046], ["O", 0.9455, 0.5888, 0.8033], ["Lu", 0.1989, 0.4247, 0.8828], ["O", 0.6745, 0.561, 0.7961], ["O", 0.535, 0.7945, 0.9085], ["O", 0.4844, 0.9218, 0.778], ["Lu", 0.231, 0.9075, 0.8341]]}, "definitions": "The barrier for holes is the channel's valence edge less the insulator's, and that for electrons is the insulator's conduction edge less the channel's. By our own rule, the glass's valence edge passes over one filled level for every 20 anions, which in oxides usually puts it 0.2 to 0.7 eV under the highest, and with nitrogen can put it further. Its conduction edge passes over up to as many empty levels that are spread over fewer than ten atoms.", "run_times": ["r²SCAN and HSE06 on the channel's crystal (4 atoms): 11 s on 16 vCPUs (Intel Xeon).", "melt, quench and vibrations of the glass with PET-MAD, 6 runs (96 atoms): 1,146 to 2,656 s each on 4 vCPUs (AMD EPYC, Intel Xeon).", "r²SCAN relaxation of the glass in the DFT code, 6 runs (96 atoms): 163 to 670 s each on 16 vCPUs (AMD EPYC, Intel Xeon).", "levels of the glass in the DFT code, once with HSE06 and twice with dielectric-dependent PBE0, 6 runs (96 atoms): 315 to 1,113 s each on 16 vCPUs (AMD EPYC, Intel Xeon).", "melt and quench of the insulator on the channel with PET-MAD, 10 runs (279 atoms): 763 to 3,593 s each on 16 vCPUs (AMD EPYC, Intel Xeon).", "r²SCAN relaxation of the stack in the DFT code, 10 runs (369 atoms): 353 to 608 s each on 16 vCPUs (AMD EPYC, Intel Xeon)."]}